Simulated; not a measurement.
{"formula": "ZrB2", "space_group": "P6/mmm", "property": "relaxed structure and ground state", "method": {"name": "r²SCAN-L", "program": "VASP 6.6.1", "in_general": "The crystal is relaxed with density functional theory in VASP, a plane-wave PAW code, using r²SCAN-L, a meta-GGA functional that takes the density's Laplacian in place of the orbitals' kinetic energy, with spin. DFT starts from a learned potential's guess (PET-MAD or PET-OMat) where that lies near the starting structure, and from the starting structure too where the guess goes far. A few collinear magnetic orders are tried wherever a moment survives, and the relaxation keeps the starting symmetry unless such an order lowers it. All this is at 0 K, for perfectly ordered crystals, without zero-point energy, spin–orbit coupling, a Hubbard U or long-range dispersion forces. VASP gives the energies, forces and stresses, and our own optimiser moves the atoms and the cell, with the stress corrected for the finite cutoff. With moments it converges badly in VASP at these settings. In our tests on 16 small magnets a tenth of its runs failed, and only four crystals had a result after four or more hours on 16 CPUs. Four elements that it doesn't take here converged in it to energies that seem too low by over 0.1 eV per atom, and a compound could do the same.", "caveats": ["In our tests this functional took one or more elements, which it isn't run on, to energies that seem too low by over 0.1 eV per atom. A compound could do the same."]}, "values": {"volume_Å3_per_atom": 10.28, "density_g_per_cm3": 6.08, "formation_energy_eV_per_atom": -1.007, "band_gap_eV": 0.0, "magnetic_order": "none"}, "structure": {"cell": {"a": 3.164, "c": 3.556}, "sites": [["Zr", "1a", 0, 0, 0], ["B", "2d", "1/3", "2/3", 0.5]], "relaxed_in": "r²SCAN-L", "starting_structure": "a measured one from the Crystallography Open Database", "before_relaxation": {"space_group": "P6/mmm", "cell": {"a": 3.165, "c": 3.52}, "sites": [["Zr", "1a", 0, 0, 0], ["B", "2d", "1/3", "2/3", 0.5]]}}, "measured": ["Measured at an unlisted temperature: a = 3.165 Å and c = 3.520 Å (Inorganic Materials (USSR) 8, 669, 1972; COD 1510856). The relaxed volume is 1.0% larger."], "notes_on_the_results": {"notes": ["Relaxed ZrB₂: space group P6/mmm, 3 atoms in the primitive cell, 10.28 Å³ per atom, 6.08 g/cm³", "Neighbours: Zr has 12 B at 2.55 Å and 8 Zr (6 at 3.16 and 2 at 3.56 Å). B has 3 B at 1.83 Å and 6 Zr at 2.55 Å.", "Formation energy: −1.007 eV per atom, from hcp Zr (space group P6_3/mmc) and α-rhombohedral B (space group R-3m).", "Magnetism: no moments. No lower state came from starting with parallel spins.", "Band gap (r²SCAN-L): none, so it is a metal. Its electrons could fill whole bands, but these overlap the next by at least 1.38 eV. The density of states at the Fermi level, averaged over about 0.1 eV, is 0.09 per eV per atom."]}, "run_times": {"this_calculation": ["VASP, r²SCAN-L single point, 3 runs (3 atoms, light settings): from 17 s (900 k-points) to 41 s (900 k-points, spin-polarised) on 4 vCPUs, summing to 94 s.", "The learned potential PET-OMat, finite-difference Hessian to precondition DFT's relaxation, 2 runs (3 atoms): 9 to 11 s each on 4 vCPUs (AMD EPYC).", "VASP, r²SCAN-L relaxation (3 atoms, 900 k-points, 3 steps): 52 s on 4 vCPUs (Intel Xeon).", "VASP, r²SCAN-L relaxation (3 atoms, 4,335 k-points, 3 steps): 1.9 min on 16 vCPUs (AMD EPYC).", "VASP, r²SCAN-L single point with band energies (3 atoms, 1,617 k-points, bands at 288 k-points): 65 s on 4 vCPUs (AMD EPYC).", "Together these used 45 vCPU-minutes."]}}